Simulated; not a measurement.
{"formula": "SiP2Se6", "space_group": "R3", "property": "second-order optical susceptibility", "method": {"name": "r²SCAN perturbation theory to third order, for the electrons at low frequency with the ions held, on the structure from r²SCAN+rVV10", "program": "The DFT code, with our own scripts for the figures over directions", "known_error": "In our tests on CdTe, ZnGeP₂, GaAs and ZnO, whose gaps in r²SCAN are under 1.5 eV, the largest entries were 1.2, 1.2, 1.35 and 3.2 times those measured with infrared light (ZnO's by Zu et al., arXiv:2304.14532), and a smaller entry was far rougher."}, "notes": ["The response has local fields but no excitons, and keeps r²SCAN's own gap, which is about 1.4 eV on its k-mesh, though a mesh can miss the band edges.", "d is half of χ⁽²⁾, in Voigt's notation with x along a and z along c. Symmetry, and Kleinman's at low frequency, gives the entries that aren't listed, and all change sign in the inverted crystal.", "A powder's d is Kurtz and Perry's root mean square over orientations, which ignores phase matching. The largest d is a size, without its sign.", "A direction in square brackets is a lattice vector's.", "The remaining notes are on the crystal's structure and ground state.", "The gap in r²SCAN+rVV10 is typically 20 to 30% too narrow, by our tests."], "values": {"powder_d_pm_per_V": 40.1, "largest_d_with_pump_and_harmonic_polarised_alike_pm_per_V": 57.8, "light_polarised_for_that_d": "along [1 −1 0]", "d_pm_per_V": {"d22": -57.8, "d33": -8.68, "d11": -1.8, "d31": 0.39}, "refractive_indices_for_light_polarised": {"across c": 3.13, "along c": 2.32}, "miller_ratio_pm_per_V": 0.102}, "structure": {"cell": {"a": 6.192, "c": 19.781}, "sites": [["Si", "3a", 0, 0, 0], ["P", "3a", 0, 0, 0.2768], ["P", "3a", 0, 0, 0.3874], ["Se", "9b", 0.0062, 0.3055, 0.0821], ["Se", "9b", 0.0055, 0.703, 0.9169]], "relaxed_in": "r²SCAN+rVV10", "starting_structure": "a calculated one from the Alexandria database"}, "ground_state": {"method": "r²SCAN+rVV10", "program": "dft", "energy_above_hull_meV_per_atom": 12, "magnetic_order": "none"}, "notes_on_the_results": {"notes": ["Miller's ratio is the powder's d over the cube of the mean linear susceptibility. The run bounds its own numerical error at 0.01 pm/V in an entry of d."]}, "run_times": {"this_property": ["r²SCAN DFPT Raman tensors and χ⁽²⁾ with their ground state (9 atoms, 4×4×4 k-mesh, 6×6×6 k-mesh for the density and further k-points of its own for the field's response): 14 min on 16 vCPUs (Intel Xeon)."]}}